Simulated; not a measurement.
{"material": "Pm-3m PdCu₃(111) on Pmmn TaNi₃(100)", "family": "joints between two conductors", "design": {"substrate": "TaNi3", "film": "PdCu3", "fit": 1}, "method": "One abrupt interface between two stoichiometric slabs in vacuum, at 0 K, with the film strained to the substrate. Indices are on the axes of each space group's standard setting. Each crystal was relaxed beforehand in r²SCAN+rVV10 in VASP. The learned potential PET-MAD ranked its faces and endings, and with D3 chose the arrangement, and but for magnetic metals and some other magnets set the film's thinning and inner displacements and each slab's far face, which DFT holds as they are. r²SCAN+rVV10 in our DFT code (PAW, 480 eV, dipole correction) relaxed up to 6 Å on each side of the interface, and the same atoms of each slab alone, for up to three pairs of endings. The values are those of the pair with the highest work of separation less the cost of its two cuts, which is the potential's less what the bare slabs gain in DFT.", "check_against_measurements": {"summary": "The works were compared with published values for 30 pairs. The 6 pairs of solid elements, whose values rest on estimated surface energies, were 0.27 J/m² off (root mean square), but the 24 of a metal on a carbide, nitride or boride, mostly measured as liquid drops and then raised by 28% (the median by which the solid metals' calculated surface energies exceed their liquids' measured surface tensions), were 1.3 J/m² too high on average, and their differences hardly beat predicting none (1.15 against 1.26 J/m²). The work functions of 41 faces, nearly all of elements, were 0.31 eV off, and 0.11 eV too low on average. Works between other compounds, and the distance, are unchecked. About a fifth of the library was added after this comparison: most of its magnets, ordered alloys and semimetals, every crystal of over 24 atoms, and those with Pr, Nd or a noble gas.", "properties": {"work of separation": {"bar": "missed, with an error in a change of 1.18 J/m², against a bar of 0.45 and 1.44 for predicting no change", "least_change_taken_as_resolved": "1.45 J/m²"}, "contact potential": {"bar": "missed, with an error in a change of 0.41 eV, against a bar of 0.30 and 0.82 for predicting no change", "least_change_taken_as_resolved": "0.45 eV"}}}, "warnings": ["Nothing tests how far the two crystals would react in time, or whether this interface could be grown. Other faces, endings or oxygen contents can give very different values."], "substrate": {"formula": "TaNi3", "space_group": "Pmmn", "lattice_lengths_A": [4.198, 5.043, 4.493], "face": "(100)", "cells_in_the_ending": 1, "outer_planes_before_relaxing": "TaNi₃, TaNi₃ at 2.1 Å", "on_the_relaxed_bare_face": "each element's outermost atom lies at a depth of 0.0 Å for Ni and 0.1 Å for Ta", "bare_work_function_eV": 4.98}, "film": {"formula": "PdCu3", "space_group": "Pm-3m", "lattice_lengths_A": [3.665, 3.665, 3.665], "face": "(111)", "cells_in_the_ending": 1, "outer_planes_before_relaxing": "PdCu₃, PdCu₃ at 2.1 Å", "on_the_relaxed_bare_face": "each element's outermost atom lies at a depth of 0.0 Å for Pd and 0.1 Å for Cu", "note": "The lattice lengths are the unstrained crystal's, and the bare levels the strained film's.", "bare_work_function_eV": 4.97}, "fit": "2 cells of PdCu₃(111) on 2 of TaNi₃(100), with [10-1] along [010], in 45.3 Å² and 96 atoms; the film is strained by +0.1% and −2.7% in the plane and +1.1% along its normal", "values": {"work_of_separation_J_per_m2": 4.39, "shortest_distance_across_A": 2.51, "contact_potential_eV": -0.01}, "standard_errors": {}, "definitions": {"work_of_separation_J_per_m2": "The energy to part the interface into two relaxed slabs, with the film still strained.", "shortest_distance_across_A": "The shortest distance between an atom of the substrate and one of the film.", "contact_potential_eV": "The film's work function less the substrate's, on the bare faces that join."}, "search": ["the learned potential PET-MAD, with D3's dispersion, relaxed 32 placings, and has a work of separation of 4.81 J/m² for this one", "TaNi₃ ends, before relaxing and in one cell of its face, in TaNi₃, TaNi₃ at 2.1 Å", "PdCu₃ ends, before relaxing and in one cell of its face, in PdCu₃, PdCu₃ at 2.1 Å"], "other_endings": [], "bonding": "shortest distance across 2.51 Å (Cu–Ni, the film's atom first); contacts within 1.17 times their covalent radii and 0.7 Å of both atoms' shortest: Cu–Ni 30.9 per nm² at 2.51–2.59 Å, Pd–Ni 8.8 per nm² at 2.61 Å, Pd–Ta 4.4 per nm² at 2.64 Å, Cu–Ta 8.8 per nm² at 2.66–2.69 Å", "structure": {"cell_A": [[0.0, 5.043, 0.0], [-8.986, 0.0, 0.0], [0.0, 0.0, 38.4]], "symbols": "Ta Ni Ni Ni Ta Ni Ni Ni Ta Ni Ni Ni Ta Ni Ni Ni Ta Ni Ni Ni Ta Ni Ni Ni Ta Ni Ni Ni Ta Ni Ni Ni Ta Ni Ni Ni Ta Ni Ni Ni Ta Ni Ni Ni Ta Ni Ni Ni Pd Cu Cu Cu Pd Cu Cu Cu Pd Cu Cu Cu Pd Cu Cu Cu Pd Cu Cu Cu Pd Cu Cu Cu Pd Cu Cu Cu Pd Cu Cu Cu Pd Cu Cu Cu Pd Cu Cu Cu Pd Cu Cu Cu Pd Cu Cu Cu", "substrate_atoms": 48, "positions_from_the_learned_potential_A": [[-0.69, 0.0, 7.7], [-0.76, 2.52, 7.63], [-2.97, 3.75, 7.64], [-2.97, 1.3, 7.64], [-3.82, 2.52, 9.69], [-3.7, 0.0, 9.7], [-1.53, 3.79, 9.7], [-1.53, 1.26, 9.71], [-0.68, 0.0, 11.8], [-0.81, 2.52, 11.8], [-2.96, 3.79, 11.79], [-2.96, 1.26, 11.79], [-3.81, 2.52, 13.88], [-3.68, 0.0, 13.89], [-1.53, 3.78, 13.89], [-1.54, 1.27, 13.89], [-0.67, 0.0, 15.99], [-0.82, 2.52, 15.98], [-2.94, 3.81, 15.97], [-2.95, 1.25, 15.98], [-3.77, 2.52, 17.98], [-3.72, 5.03, 18.07], [-1.52, 3.8, 18.07], [-1.51, 1.24, 18.09], [-5.18, 0.0, 7.7], [-5.26, 2.52, 7.63], [-7.47, 3.75, 7.64], [-7.47, 1.3, 7.64], [-8.31, 2.52, 9.69], [-8.2, 0.0, 9.7], [-6.02, 3.79, 9.7], [-6.02, 1.26, 9.71], [-5.17, 0.0, 11.8], [-5.3, 2.52, 11.8], [-7.45, 3.79, 11.79], [-7.45, 1.26, 11.79], [-8.31, 2.52, 13.88], [-8.17, 5.04, 13.88], [-6.03, 3.77, 13.89], [-6.03, 1.27, 13.89], [-5.16, 5.04, 15.99], [-5.31, 2.52, 15.98], [-7.44, 3.79, 15.98], [-7.43, 1.24, 15.97], [-8.26, 2.52, 17.98], [-8.21, 0.01, 18.07], [-6.0, 3.8, 18.09], [-6.01, 1.24, 18.07], [-1.66, 1.26, 30.77], [-3.92, 2.51, 30.72], [-1.63, 3.79, 30.72], [-3.92, 0.02, 30.72], [-3.13, 3.79, 28.63], [-0.88, 2.52, 28.63], [-3.12, 1.26, 28.63], [-0.88, 0.01, 28.63], [-0.1, 3.79, 26.53], [-2.35, 0.0, 26.52], [-0.1, 1.26, 26.52], [-2.35, 2.53, 26.52], [-1.57, 1.27, 24.41], [-3.82, 2.53, 24.41], [-1.58, 3.79, 24.41], [-3.82, 0.01, 24.41], [-3.04, 3.78, 22.28], [-0.78, 2.52, 22.31], [-3.04, 1.26, 22.3], [-0.8, 5.04, 22.33], [-0.0, 3.76, 20.19], [-2.24, 0.0, 20.15], [-4.54, 3.82, 20.17], [-2.23, 2.51, 20.19], [-6.15, 3.79, 30.77], [-8.41, 5.03, 30.72], [-6.12, 1.26, 30.72], [-8.41, 2.54, 30.72], [-7.62, 1.26, 28.63], [-5.38, 5.04, 28.63], [-7.61, 3.79, 28.63], [-5.38, 2.53, 28.63], [-4.6, 1.26, 26.53], [-6.84, 2.53, 26.52], [-4.59, 3.79, 26.52], [-6.84, 0.0, 26.52], [-6.07, 3.78, 24.41], [-8.31, 0.0, 24.41], [-6.07, 1.26, 24.41], [-8.31, 2.53, 24.41], [-7.53, 1.26, 22.28], [-5.29, 0.01, 22.32], [-7.53, 3.79, 22.3], [-5.28, 2.52, 22.31], [-4.5, 1.28, 20.19], [-6.72, 2.53, 20.19], [-0.04, 1.22, 20.17], [-6.74, 0.0, 20.14]], "relaxed_positions_A": [[-0.69, 0.0, 7.7], [-0.76, 2.52, 7.63], [-2.97, 3.75, 7.64], [-2.97, 1.3, 7.64], [-3.82, 2.52, 9.69], [-3.7, 0.0, 9.7], [-1.53, 3.79, 9.7], [-1.53, 1.26, 9.71], [-0.68, 0.0, 11.8], [-0.81, 2.52, 11.8], [-2.96, 3.79, 11.79], [-2.96, 1.26, 11.79], [-3.82, 2.52, 13.89], [-3.68, 0.0, 13.89], [-1.54, 3.78, 13.89], [-1.54, 1.26, 13.89], [-0.68, 0.0, 15.99], [-0.82, 2.52, 15.99], [-2.95, 3.8, 15.97], [-2.95, 1.25, 15.98], [-3.77, 2.53, 17.99], [-3.71, 5.02, 18.07], [-1.52, 3.8, 18.07], [-1.5, 1.24, 18.1], [-5.18, 0.0, 7.7], [-5.26, 2.52, 7.63], [-7.47, 3.75, 7.64], [-7.47, 1.3, 7.64], [-8.31, 2.52, 9.69], [-8.2, 0.0, 9.7], [-6.02, 3.79, 9.7], [-6.02, 1.26, 9.71], [-5.17, 0.0, 11.8], [-5.3, 2.52, 11.8], [-7.45, 3.79, 11.79], [-7.45, 1.26, 11.79], [-8.31, 2.52, 13.89], [-8.17, 5.04, 13.89], [-6.03, 3.78, 13.89], [-6.03, 1.27, 13.89], [-5.17, 5.04, 15.99], [-5.31, 2.52, 15.99], [-7.45, 3.79, 15.98], [-7.45, 1.24, 15.97], [-8.26, 2.52, 17.99], [-8.2, 0.02, 18.07], [-5.99, 3.81, 18.1], [-6.01, 1.24, 18.07], [-1.65, 1.26, 30.82], [-3.9, 2.51, 30.77], [-1.61, 3.79, 30.77], [-3.9, 0.02, 30.77], [-3.11, 3.79, 28.68], [-0.87, 2.52, 28.68], [-3.1, 1.26, 28.68], [-0.87, 0.01, 28.68], [-0.09, 3.78, 26.58], [-2.34, 0.0, 26.56], [-0.09, 1.26, 26.56], [-2.34, 2.52, 26.56], [-1.56, 1.27, 24.45], [-3.81, 2.53, 24.44], [-1.56, 3.79, 24.44], [-3.81, 0.0, 24.44], [-3.03, 3.79, 22.3], [-0.78, 2.53, 22.33], [-3.03, 1.26, 22.31], [-0.79, 5.05, 22.34], [-0.01, 3.77, 20.19], [-2.25, 0.0, 20.15], [-4.54, 3.82, 20.18], [-2.23, 2.51, 20.2], [-6.14, 3.79, 30.82], [-8.4, 5.03, 30.77], [-6.11, 1.26, 30.77], [-8.4, 2.54, 30.77], [-7.61, 1.26, 28.68], [-5.36, 5.04, 28.68], [-7.6, 3.78, 28.68], [-5.36, 2.53, 28.68], [-4.58, 1.26, 26.58], [-6.83, 2.52, 26.56], [-4.58, 3.78, 26.56], [-6.83, 0.0, 26.56], [-6.06, 3.78, 24.45], [-8.3, 0.0, 24.44], [-6.06, 1.26, 24.44], [-8.3, 2.52, 24.44], [-7.53, 1.26, 22.3], [-5.29, -0.0, 22.34], [-7.52, 3.78, 22.31], [-5.27, 2.52, 22.33], [-4.5, 1.27, 20.2], [-6.72, 2.53, 20.2], [-0.04, 1.23, 20.18], [-6.74, -0.0, 20.15]], "largest_force_eV_per_A": 0.017}, "run_times": ["structure search with the learned potential PET-MAD and D3 (96 atoms): 209 s on 16 vCPUs (AMD EPYC).", "r²SCAN+rVV10 relaxation of a slab in our DFT code, 3 runs (48 to 96 atoms): 39 to 187 s each on 16 vCPUs (AMD EPYC, Intel Xeon).", "r²SCAN+rVV10 single point of a slab in our DFT code, 3 runs (48 to 96 atoms): 66 to 340 s each on 16 vCPUs (AMD EPYC)."]}